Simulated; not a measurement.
{"material": "ZrO2 with Zn on 3.12% of the cation sites and compensating vacancies on 1.56% of the O sites, as a (001) film at -2% biaxial strain", "series": ["ZrO2 with 1 X on cation sites and 1 anion vacancy, in a cell of 32 formula units, as a (001) film at -2% strain: the element X changes", "ZrO2 with 1 Zn on cation sites and 1 anion vacancy, in a cell of 32 formula units, as a (001) film: the strain changes"], "method": "Plane-wave PAW DFT in our DFT code, with static nuclei, in a neutral periodic cell of 32 formula units, Zr31ZnO63. Structures were searched with the learned potential PET-MAD, which also proposed the steps, and relaxed on r²SCAN+rVV10's forces at the k-point (¼, ¼, ¼). Values in r²SCAN, PBEsol and LDA are each relaxed again in that functional, on its own lattice, and HSE06's are single points on the r²SCAN+rVV10 structures. Energies, gaps and charges are taken on four k-points that include Γ, after a search for lower electronic states, which also tries spin in the main method, and in the others if the gap is narrow. A gap is between the last filled and the first empty level there, a defect's included. The smooth cutoff is centred at 570 eV, or 510 eV in HSE06. The film is a bulk cell with no surfaces, whose plane is held at this strain from the same composition's stress-free polar phase (positive is tensile). It can stretch and shear out of that plane. The polar phase's long axis is a, its polar and spacer layers alternate along b, and its polar axis is c. Space groups are those of the pure oxides. The starting state was tested for a plateau by relaxing its atoms further, towards 0.001 eV/Å, and then its cell if they moved, and any fall of over 0.5 meV per formula unit was kept. The reversed states and any minimum on a route weren't tested so. The cations are in one fixed quasi-random arrangement. Coordinations are Hoppe's effective ones, with their weighted bond lengths. The dopants' and vacancies' sites aren't searched again in the reversed state, so it can differ in energy. Uniform reversal is a climbing elastic band on which the rows of anions along c are held in step, as is the ions' net shift along a and b. The atoms are otherwise free. A barrier is its top over the starting state. That top wasn't tested for a second unstable direction, so a lower way may lie beside it. The polarisation is half the charge that a reversal moves along c, by Berry phases. Those phases, and the images' and the reversed state's energies, are at (¼, ¼, ¼). The steepest slope is the field along c at which the band's own path would run downhill throughout. Nothing is relaxed in a field, so it only estimates the intrinsic coercive field. Real films switch by nuclei and moving walls, at lower fields. The free path holds no atoms, and its barrier depends on the cell's size. It was searched with PET-MAD, on which its way between the saddles rests. The other methods have only the saddle that is highest in the main one.", "known_errors": ["The checks against measurements give mean differences, for r²SCAN+rVV10 unless another method is named. Our marks were set beforehand. A value's is in brackets, and changes between compositions or stresses have to be within 50% of their size, with 80% going the right way.", "The polarisation by the tetragonal route, against spontaneous ones inferred from Y-doped HfO2 films: 12% off on 3 values (mark 20%). This met our marks.", "That polarisation, against √3 times the remanent one of (111) HfO2 films with Ce, Y or Zr: 2.1 times as large on 5 values (mark 20%); the changes are 46% off; 2 of 2 go the right way. This missed our marks. A remanent value counts only the part of a film that is polar and switches.", "The steepest slope of a uniform reversal's energy against its polarisation, on the route where it's least, against the coercive fields along c of (111) HfO2 films with Ce, Y or Zr: 7.7 times as large on 5 values (mark 50%). This missed our marks. Films switch by nuclei and moving walls.", "Barriers have no measured values. Other dopants weren't checked, nor the effects of vacancies or strain.", "VASP's r²SCAN+rVV10 differs by 4% on 22 barriers (of 74 meV per formula unit on average).", "In undoped crystals, on 24 barriers (of 106 meV per formula unit on average), the differences from the RPA are 5% for r²SCAN+rVV10, 7% for r²SCAN, 5% for PBEsol, 9% for LDA and 12% for HSE06.", "The free path is searched twice, the second time harder, and the lower sound one is kept. ", "Our DFT code warns that the Berry phases' mesh is coarse, but 2×2×4 k-points changed 15 polarisations by 0.3% at most.", "Another quasi-random arrangement of the dopants changed 48 uniform barriers by 11% on average, and 37 meV per formula unit at most."], "doubts": ["Some of these results are doubtful; see the notes after them."], "starting_state": {"r²SCAN+rVV10": {"a_b_c_A": [5.158, 4.957, 5.163], "volume_per_cation_site_A3": 33.0, "by_element": {"Zn": {"coordination": 5.1, "bond_A": 2.087, "bader_charge_e": 1.37}, "Zr": {"coordination": 6.7, "bond_A": 2.128, "bader_charge_e": 2.68}, "O": {"coordination": 3.4, "bond_A": 2.125, "bader_charge_e": -1.34}}, "mean_anion_shifts_from_fluorite_A": {"tetragonal_along_a": 0.333, "polar_along_c": 0.292, "antipolar_along_c": 0.293}, "mean_stress_in_the_plane_GPa": -9.2}, "gap_eV": {"r²SCAN+rVV10": 3.92, "HSE06": 5.08}}, "uniform_reversal": {"by the tetragonal structure": {"motion": "The threefold oxygens go back through their fluorite sites, and the same layers end polar.", "barrier_meV_per_formula_unit": {"r²SCAN+rVV10": 33.5, "r²SCAN": 33.2, "PBEsol": 31.0, "HSE06": 30.7}, "polarisation_uC_per_cm2": {"r²SCAN+rVV10": 55.8, "r²SCAN": 54.3, "PBEsol": 56.1, "LDA": 56.7}, "steepest_slope_as_a_field_there_and_back_MV_per_cm": {"r²SCAN+rVV10": [9.1, 7.1], "r²SCAN": [8.9, 7.0], "PBEsol": [8.5, 6.7], "LDA": [9.1, 9.5]}, "reversed_state's_energy_meV_per_formula_unit": {"r²SCAN+rVV10": 10.4, "r²SCAN": 10.1, "PBEsol": 9.4, "LDA": 9.2}, "r²SCAN+rVV10": {"tetragonal_minimum": "yes", "anions'_mean_travel_against_the_cations_A": 0.572, "effective_charge_of_an_anion_over_that_travel_e": -2.04, "images": {"charge_switched_uC_per_cm2": [0.0, 7.5, 15.8, 27.0, 33.8, 42.8, 55.7, 68.4, 78.1, 86.9, 96.4, 104.4, 111.5], "energy_meV_per_formula_unit": [0.0, 6.7, 21.9, 31.8, 27.7, 15.6, 5.6, 15.2, 28.3, 33.5, 27.3, 16.0, 10.4], "largest_force_left_eV_per_A": 0.03}}, "top": {"r²SCAN+rVV10": {"a_b_c_A": [5.158, 4.957, 5.156], "angles_deg": [89.9, 89.8, 90.0], "volume_per_cation_site_A3": 32.96, "by_element": {"Zn": {"coordination": 5.3, "bond_A": 2.081, "bader_charge_e": 1.39}, "Zr": {"coordination": 6.5, "bond_A": 2.126, "bader_charge_e": 2.69}, "O": {"coordination": 3.3, "bond_A": 2.125, "bader_charge_e": -1.34}}, "mean_anion_shifts_from_fluorite_A": {"tetragonal_along_a": 0.279, "polar_along_c": -0.144, "antipolar_along_c": -0.12}, "mean_stress_in_the_plane_GPa": -9.8}, "gap_eV": {"r²SCAN+rVV10": 4.14, "HSE06": 5.3}}}, "with the layers changing roles": {"motion": "The spacer layers turn polar as the polar ones turn into spacers. Halfway is the Pbcn structure, or the tetragonal one where the antipolar shift vanishes.", "barrier_meV_per_formula_unit": {"r²SCAN+rVV10": 50.0, "r²SCAN": 47.5, "PBEsol": 45.8, "HSE06": 44.9}, "polarisation_uC_per_cm2": {"r²SCAN+rVV10": 56.9, "r²SCAN": 54.9, "PBEsol": 56.5, "LDA": 57.2}, "steepest_slope_as_a_field_there_and_back_MV_per_cm": {"r²SCAN+rVV10": [9.4, 7.6], "r²SCAN": [9.3, 7.1], "PBEsol": [9.0, 6.9], "LDA": [10.9, 8.6]}, "reversed_state's_energy_meV_per_formula_unit": {"r²SCAN+rVV10": 25.1, "r²SCAN": 24.7, "PBEsol": 25.0, "LDA": 26.3}, "antipolar_shift_near_halfway_A": {"r²SCAN+rVV10": 0.0, "r²SCAN": 0.0, "PBEsol": 0.0, "LDA": 0.0}, "r²SCAN+rVV10": {"anions'_mean_travel_against_the_cations_A": 0.582, "effective_charge_of_an_anion_over_that_travel_e": -2.05, "images": {"charge_switched_uC_per_cm2": [0.0, 11.6, 22.7, 33.6, 43.5, 51.3, 56.0, 61.6, 69.5, 79.2, 89.9, 101.8, 113.8], "energy_meV_per_formula_unit": [0.0, 14.5, 32.7, 32.3, 20.8, 13.2, 11.8, 14.0, 23.8, 40.3, 49.9, 38.0, 25.1], "largest_force_left_eV_per_A": 0.04}}, "top": {"r²SCAN+rVV10": {"a_b_c_A": [5.158, 4.957, 5.164], "angles_deg": [90.4, 89.3, 90.0], "volume_per_cation_site_A3": 33.01, "by_element": {"Zn": {"coordination": 5.0, "bond_A": 2.076, "bader_charge_e": 1.39}, "Zr": {"coordination": 6.5, "bond_A": 2.121, "bader_charge_e": 2.69}, "O": {"coordination": 3.3, "bond_A": 2.121, "bader_charge_e": -1.34}}, "mean_anion_shifts_from_fluorite_A": {"tetragonal_along_a": 0.291, "polar_along_c": -0.159, "antipolar_along_c": 0.134}, "mean_stress_in_the_plane_GPa": -10.5}, "gap_eV": {"r²SCAN+rVV10": 4.06, "HSE06": 5.22}}}, "across the cation planes": {"motion": "The threefold oxygens go on through a plane of cations, by the Pbcm structure. That moves charge the opposite way to the other two routes.", "barrier_meV_per_formula_unit": {"r²SCAN+rVV10": 115.0, "r²SCAN": 122.5, "PBEsol": 110.3, "HSE06": 140.5}, "polarisation_uC_per_cm2": {"r²SCAN+rVV10": 63.6, "r²SCAN": 64.6, "PBEsol": 63.9, "LDA": 65.1}, "steepest_slope_as_a_field_there_and_back_MV_per_cm": {"r²SCAN+rVV10": [13.5, 13.5], "r²SCAN": [14.1, 14.1], "PBEsol": [15.4, 16.2]}, "reversed_state's_energy_meV_per_formula_unit": {"r²SCAN+rVV10": 0.0, "r²SCAN": 0.0, "PBEsol": 0.0, "LDA": 0.0}, "no_field": "In LDA the band takes another way, or is too irregular for one.", "r²SCAN+rVV10": {"anions'_mean_travel_against_the_cations_A": 0.685, "effective_charge_of_an_anion_over_that_travel_e": -1.94, "images": {"charge_switched_uC_per_cm2": [0.0, 8.5, 18.8, 31.8, 46.9, 63.6, 80.2, 95.4, 108.4, 118.7, 127.2], "energy_meV_per_formula_unit": [0.0, 6.6, 27.3, 62.6, 98.9, 114.8, 99.0, 62.7, 27.3, 6.6, 0.0], "largest_force_left_eV_per_A": 0.04}}, "top": {"r²SCAN+rVV10": {"a_b_c_A": [5.158, 4.957, 5.11], "volume_per_cation_site_A3": 32.67, "by_element": {"Zn": {"coordination": 4.7, "bond_A": 2.014, "bader_charge_e": 1.36}, "Zr": {"bond_A": 2.104, "bader_charge_e": 2.67}, "O": {"coordination": 3.0, "bond_A": 2.09, "bader_charge_e": -1.33}}, "mean_anion_shifts_from_fluorite_A": {"tetragonal_along_a": 0.354, "polar_along_c": 0.629, "antipolar_along_c": 0.628}, "mean_stress_in_the_plane_GPa": -7.5}, "gap_eV": {"r²SCAN+rVV10": 3.78, "HSE06": 4.91}}}}, "easiest_uniform_route": {"r²SCAN+rVV10": "by the tetragonal structure", "r²SCAN": "by the tetragonal structure", "PBEsol": "by the tetragonal structure", "HSE06": "by the tetragonal structure"}, "lowest_free_path_found": {"search": "PET-MAD relaxed 14 paths, towards 3 reversed states. The one that was kept, by its r²SCAN+rVV10 top, began as the route across the cation planes, taken by single rows of oxygen. It has 7 high summits in PET-MAD, of which r²SCAN+rVV10 refined 1.", "barrier_meV_per_formula_unit": {"r²SCAN": 26.2, "PBEsol": 24.9, "LDA": 26.9, "HSE06": 29.9}, "PET-MAD": {"deepest_well_on_the_way_under_both_polar_states_meV_per_formula_unit": 36}, "r²SCAN+rVV10": {"barrier_eV_per_cell": 0.81, "barrier_over_the_lowest_uniform_one": 0.76, "rows_of_oxygen_at_the_top": {"under a fifth of the way": 0, "on their way": 1, "over four fifths of the way": 7}}, "top": {"r²SCAN+rVV10": {"a_b_c_A": [5.158, 4.957, 5.168], "angles_deg": [91.3, 90.2, 90.0], "volume_per_cation_site_A3": 33.03, "by_element": {"Zn": {"coordination": 4.7, "bond_A": 2.054, "bader_charge_e": 1.37}, "Zr": {"coordination": 6.6, "bond_A": 2.125, "bader_charge_e": 2.68}, "O": {"coordination": 3.3, "bond_A": 2.12, "bader_charge_e": -1.34}}, "mean_anion_shifts_from_fluorite_A": {"tetragonal_along_a": 0.296, "polar_along_c": 0.904, "antipolar_along_c": 0.897}, "mean_stress_in_the_plane_GPa": -8.4}, "gap_eV": {"r²SCAN+rVV10": 3.96, "HSE06": 5.11}}}, "changes": {"from": "ZrO2 with Zn on 3.12% of the cation sites and compensating vacancies on 1.56% of the O sites, as a (001) film at 0% biaxial strain", "the barrier to uniform reversal by the tetragonal structure, in meV per formula unit": {"r²SCAN+rVV10": 3.0, "r²SCAN": 3.4, "PBEsol": 1.0, "HSE06": 0.9, "methods_agree_on_the_sign": "too close to tell"}, "the barrier to uniform reversal with the layers changing roles, in meV per formula unit": {"r²SCAN+rVV10": 10.8, "r²SCAN": 11.5, "PBEsol": 8.3, "HSE06": 9.0, "methods_agree_on_the_sign": "yes"}, "the barrier to uniform reversal across the cation planes, in meV per formula unit": {"r²SCAN+rVV10": -9.9, "r²SCAN": -14.5, "PBEsol": -18.8, "HSE06": -16.1, "methods_agree_on_the_sign": "yes among these, but there is no value in LDA"}, "the barrier on the lowest free path found, in meV per formula unit": {"r²SCAN+rVV10": -1.4, "r²SCAN": -0.5, "LDA": 4.9, "HSE06": 3.4, "methods_agree_on_the_sign": "too close to tell", "note": "The two paths lead to different reversed states, by different routes, which the methods can rank differently."}, "the polarisation that reverses by the tetragonal structure, in μC/cm²": {"r²SCAN+rVV10": 6.7, "r²SCAN": 7.2, "PBEsol": 6.3, "LDA": 5.2, "methods_agree_on_the_sign": "yes"}, "the polarisation that reverses across the cation planes, in μC/cm²": {"r²SCAN+rVV10": -2.3, "r²SCAN": -2.8, "PBEsol": -1.9, "LDA": -0.8, "methods_agree_on_the_sign": "yes"}}, "r²SCAN+rVV10_structure_at_the_top_by_the_tetragonal_structure": {"cell_A": [[10.317, 0.0, 0.0], [0.0, 9.915, 0.0], [0.044, 0.02, 10.313]], "fractional_positions": {"Zn": "0.9942 0.0149 0.0416", "Zr": "0.9902 0.0058 0.5312; 0.0071 0.2401 0.2775; 0.0104 0.2356 0.7859; 0.9890 0.5074 0.0301; 0.9949 0.4946 0.5189; 0.0073 0.7538 0.2735; 0.0197 0.7326 0.7621; 0.2565 0.0054 0.2756; 0.2604 0.0069 0.7844; 0.2381 0.2445 0.0298; 0.2377 0.2460 0.5316; 0.2531 0.5065 0.2784; 0.2645 0.5068 0.7833; 0.2339 0.7518 0.0285; 0.2460 0.7509 0.5243; 0.4919 0.0072 0.0294; 0.4885 0.0082 0.5283; 0.5053 0.2473 0.2772; 0.5083 0.2514 0.7788; 0.4879 0.5095 0.0340; 0.4903 0.5039 0.5255; 0.5075 0.7459 0.2822; 0.5159 0.7456 0.7794; 0.7579 0.0043 0.2732; 0.7452 0.0117 0.7671; 0.7450 0.2409 0.0248; 0.7418 0.2522 0.5223; 0.7568 0.5049 0.2783; 0.7637 0.5078 0.7780; 0.7394 0.7448 0.0354; 0.7497 0.7497 0.5275", "O": "0.1456 0.1263 0.1622; 0.1057 0.1144 0.4052; 0.1396 0.1093 0.6548; 0.1096 0.1076 0.9090; 0.0824 0.3628 0.1277; 0.1547 0.3646 0.3837; 0.0785 0.3493 0.6259; 0.1698 0.3497 0.8692; 0.1369 0.6187 0.1494; 0.1058 0.6188 0.3981; 0.1475 0.6131 0.6501; 0.1132 0.6065 0.8987; 0.0883 0.8665 0.1268; 0.1626 0.8591 0.3730; 0.0901 0.8536 0.6160; 0.1538 0.8537 0.8671; 0.3920 0.1388 0.1490; 0.3546 0.1368 0.4000; 0.3894 0.1401 0.6509; 0.3596 0.1411 0.9013; 0.3316 0.3971 0.1251; 0.4072 0.3927 0.3755; 0.3316 0.3961 0.6256; 0.4198 0.4008 0.8762; 0.3864 0.6420 0.1519; 0.3571 0.6348 0.3983; 0.3990 0.6397 0.6495; 0.3618 0.6444 0.9009; 0.3364 0.8970 0.1225; 0.4100 0.8900 0.3819; 0.3381 0.8949 0.6284; 0.4191 0.8972 0.8734; 0.6408 0.1130 0.1475; 0.6052 0.1162 0.3969; 0.6372 0.1241 0.6454; 0.6059 0.1160 0.8978; 0.5829 0.3552 0.1221; 0.6542 0.3642 0.3784; 0.5839 0.3645 0.6276; 0.6724 0.3536 0.8693; 0.6352 0.6136 0.1559; 0.6087 0.6196 0.4057; 0.6495 0.6236 0.6542; 0.6134 0.6131 0.9042; 0.5859 0.8584 0.1288; 0.6623 0.8604 0.3791; 0.5974 0.8718 0.6332; 0.6787 0.8596 0.8802; 0.8873 0.1428 0.1522; 0.8560 0.1307 0.4007; 0.8867 0.1355 0.6487; 0.8594 0.1143 0.8966; 0.8286 0.3988 0.1199; 0.9033 0.3843 0.3766; 0.8312 0.3946 0.6237; 0.9173 0.3923 0.8770; 0.8877 0.6369 0.1509; 0.8564 0.6325 0.3985; 0.8994 0.6271 0.6429; 0.8673 0.6566 0.8948; 0.8395 0.8906 0.1257; 0.9063 0.8849 0.3904; 0.8535 0.8776 0.6587"}}, "notes_on_the_results": {"doubts": ["In LDA the band across the cation planes settled on another way than in r²SCAN+rVV10, so its top (109.0 meV per formula unit) isn't counted as this route's barrier.", "In PET-MAD the free path passes through a structure 36 meV per formula unit below both polar states. The barrier that is given counts from the start, and the climb out of that structure is larger."]}, "run_times": ["tighter r²SCAN+rVV10 relaxations of the phases in our DFT code, 6 runs (95 atoms): 47 to 78 s each on 8 vCPUs (AMD EPYC, AMD EPYC 9755).", "one route's r²SCAN+rVV10 relaxations and elastic bands in our DFT code, with starts and steps from PET-MAD, 3 runs (95 atoms): 658 to 1,134 s each on 8 vCPUs (AMD EPYC 9755).", "a search for paths with PET-MAD, and its r²SCAN+rVV10 saddles in our DFT code, 2 runs (95 atoms): 922 to 1,131 s each on 16 vCPUs (Intel Xeon 6975P-C).", "r²SCAN+rVV10 single points in our DFT code, with a search for lower electronic states and Bader charges (95 atoms): 1,705 s on 8 vCPUs (AMD EPYC 9755).", "the phases, bands and saddle relaxed again in r²SCAN, in our DFT code, with steps from PET-MAD (95 atoms): 1,847 s on 8 vCPUs (AMD EPYC 9755).", "tighter r²SCAN relaxations of the phases in our DFT code (95 atoms): 246 s on 8 vCPUs (AMD EPYC 9755).", "r²SCAN single points in our DFT code, with a search for lower electronic states (95 atoms): 767 s on 8 vCPUs (AMD EPYC 9755).", "the phases, bands and saddle relaxed again in PBEsol, in our DFT code, with steps from PET-MAD (95 atoms): 1,451 s on 8 vCPUs (AMD EPYC 9755).", "tighter PBEsol relaxations of the phases in our DFT code (95 atoms): 166 s on 8 vCPUs (AMD EPYC 9755).", "PBEsol single points in our DFT code, with a search for lower electronic states (95 atoms): 190 s on 8 vCPUs (AMD EPYC 9755).", "the phases, bands and saddle relaxed again in LDA, in our DFT code, with steps from PET-MAD (95 atoms): 1,537 s on 8 vCPUs (AMD EPYC 9755).", "tighter LDA relaxations of the phases in our DFT code (95 atoms): 193 s on 8 vCPUs (AMD EPYC 9755).", "LDA single points in our DFT code, with a search for lower electronic states (95 atoms): 142 s on 8 vCPUs (AMD EPYC 9755).", "HSE06 single points in our DFT code, with a search for lower electronic states (95 atoms): 58 s on one H100.", "r²SCAN+rVV10 single points in our DFT code, with a search for lower electronic states and Berry phases (95 atoms): 2,048 s on 8 vCPUs (AMD EPYC 9755).", "r²SCAN single points in our DFT code, with a search for lower electronic states and Berry phases (95 atoms): 1,678 s on 8 vCPUs (AMD EPYC 9755).", "PBEsol single points in our DFT code, with a search for lower electronic states and Berry phases (95 atoms): 500 s on 8 vCPUs (AMD EPYC 9755).", "LDA single points in our DFT code, with a search for lower electronic states and Berry phases (95 atoms): 441 s on 8 vCPUs (AMD EPYC 9755)."]}